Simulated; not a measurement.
{"formula": "Ga7AlAs8", "space_group": "F-43m", "property": "a dopant's or impurity's charge states, levels and formation energy", "of": {"defect": "Nb on Al's site"}, "series": ["Guests on Al's site in Ga7AlAs8 (F-43m)", "Nb on Al's site in different crystals"], "results": {"r²SCAN": {"method": {"name": "r²SCAN supercell at one k-point, searched from several starting structures in PBEsol, corrected for its size, and set against HSE06's band edges, with the energies of the states that are stable or nearly so from a larger supercell of 128 atoms at four k-points", "program": "VASP 6.6.1 for the supercells and the alignment of the band edges, and our DFT code for the host's permittivities, gap in HSE06 and competing phases, with our own scripts for the search, the relaxations and the size correction", "known_error": "As it's run here, against 33 measured levels of 4d and 5d metals on a site (21 in Si or Ge), this method was 0.18 eV off on average, or 14% of the gap (35% at worst), and mostly too high, where guessing mid-gap is 26% off. Any that it didn't find in the gap (5) count as at its edge. That passed our mark. The tests of the method as it's run here weren't blind: the calculation, and our rules for which values count, were refined after results on those cases had been seen, though nothing was fitted to them. Formation energies were checked only for 8 interstitial 3d metals in Si, and were 0.43 eV (16%) from measured ones on average, and mostly too low.", "formation_energies": "They are VASP's, all shifted by under 0.01 eV, which is our DFT code's difference from it on single points at a charge of 0, each with its own elements. That is because VASP's PAW files here are lighter."}, "values": {"host_band_gap_in_HSE06_eV": 1.48, "stable_charges": [2, 1, 0], "transition_levels": [{"charges": "+2/+1", "above_valence_band_eV": 0.0, "below_conduction_band_eV": 1.48}, {"charges": "+1/0", "above_valence_band_eV": 0.35, "below_conduction_band_eV": 1.13}], "formation_energy_with_fermi_level_at_valence_band_top_eV": {"+2": 2.0, "+1": 2.0, "0": 2.35, "-1": 4.23, "-2": 6.3}, "formation_energy_with_fermi_level_in_mid_gap_eV": 2.35, "growth_for_these_energies": {"favours_the_defect": "most", "chemical_potentials_from_elements_at_0_K_eV": {"Nb": -1.35, "Al": -1.01}, "in_equilibrium_with": ["solid AlAs from the Materials Project", "solid NbAs from the Materials Project"]}, "unpaired_electrons": {"+2": 0, "+1": 1, "0": 2}, "capture_of_a_carrier": {"check_of_the_relaxation_energy": {"method": "r²SCAN in VASP, on its own structures, corrected for each cell's size", "in_the_first_supercell_at_one_k_point_eV": 0.1, "in_128_atoms_with_four_k_points_eV": 0.1}, "charge_before": 1, "captures": "electron", "zero_phonon_line_eV": 1.13, "relaxation_energy_eV": 0.1, "mean_phonon_energy_meV": null, "huang_rhys_factor": null, "classical_barrier_to_nonradiative_capture_eV": null, "emission_peak_if_radiative_eV": 1.04, "emission_width_at_300_K_eV": 0.17}}, "bader_charges": {"method": "Bader's partition of r²SCAN's density in our DFT code, on VASP's structures and spins, in units of e. They are usually much smaller than formal charges.", "by_the_cell's_charge": {"+2": {"guest": 1.45, "atom_that_it_replaces": 2.1, "nearest_neighbours": [{"element": "As", "count": 4, "mean_charge": -0.84, "in_the_perfect_crystal": -1.11}]}, "+1": {"guest": 1.36, "atom_that_it_replaces": 2.1, "nearest_neighbours": [{"element": "As", "count": 4, "mean_charge": -0.87, "in_the_perfect_crystal": -1.11}]}, "0": {"guest": 1.23, "atom_that_it_replaces": 2.1, "nearest_neighbours": [{"element": "As", "count": 4, "mean_charge": -0.88, "in_the_perfect_crystal": -1.11}]}}}, "second_code": {"method": "Our DFT code repeated the stable states in r²SCAN as single points on VASP's structures and spins, with its own PAW files and its own energies of the elements. It then searched each for a lower electronic state, with the spin free and the atoms held. The structures, the band edges, any change in a larger supercell and any hydrogen-like estimate are taken from the first calculation, so those aren't checked.", "levels_above_valence_band": {"(+2/+1)": {"VASP_eV": 0.0, "dft_eV": 0.01, "difference_as_percent_of_the_gap": 0.3}, "(+1/0)": {"VASP_eV": 0.35, "dft_eV": 0.35, "difference_as_percent_of_the_gap": 0.1}}, "formation_energy_from_the_elements_in_mid_gap": {"VASP_eV": 2.02, "dft_eV": 2.02, "difference_as_percent": -0.1}, "search_by_charge": {"+2": "It found no state more than 0.05 eV lower.", "+1": "It found no state more than 0.05 eV lower.", "0": "It found no state more than 0.05 eV lower."}}, "g0w0": {"method": "Our DFT code ran G₀W₀ from r²SCAN, without spin–orbit coupling, on the host's own cell, with a k-mesh of 2×2×2, and on the defect's closed shells, with the supercell's 64 sites and one k-point. A closed shell's quasiparticle gives the level with the atoms held, and our own code corrects that for the cell's size, taking its charge as a point. VASP's energy of the relaxation that follows is added where an electron leaves, and subtracted where one arrives. A level that takes several electrons at once is the mean of its steps. These levels weren't converged in the cell's size or checked against measurements, and a d or f level can depend strongly on the functional from which G₀W₀ starts.", "host's_gap_eV": 1.55, "levels": {"(+2/+1)": {"r²SCAN's_level_as_percent_of_HSE06's_gap": 0, "G₀W₀'s_level_above_its_valence_band_eV": 0.16, "as_percent_of_its_gap": 11, "steps": [{"from_charge": 2, "to_charge": 1, "G₀W₀'s_level_with_the_atoms_held_eV": 0.33, "r²SCAN's_relaxation_energy_eV": 0.11, "change_in_a_larger_supercell_eV": -0.06}]}}}}, "HSE06": {"method": {"name": "HSE06 supercell at one k-point, with the atoms relaxed from where r²SCAN left them after a search in PBEsol, and corrected for its size, with r²SCAN's changes of energy in a larger supercell of 128 atoms at four k-points", "program": "Our DFT code, after the semilocal runs in VASP 6.6.1, with our own scripts for the search, the relaxations and the size correction", "known_error": "As it's run here, against 33 measured levels of 4d and 5d metals on a site (21 in Si or Ge), this method was 0.12 eV off on average, or 10% of the gap (32% at worst), and mostly too high, where guessing mid-gap is 26% off. Any that it didn't find in the gap (6) count as at its edge. That passed our mark. The tests of the method as it's run here weren't blind: the calculation, and our rules for which values count, were refined after results on those cases had been seen, though nothing was fitted to them."}, "values": {"host_band_gap_eV": 1.48, "stable_charges": [1, 0], "transition_levels": [{"charges": "+1/0", "above_valence_band_eV": 0.32, "below_conduction_band_eV": 1.17}], "capture_of_a_carrier": {"check_of_the_relaxation_energy": {"method": "r²SCAN in VASP, on its own structures, corrected for each cell's size", "in_the_first_supercell_at_one_k_point_eV": 0.1, "in_128_atoms_with_four_k_points_eV": 0.1}, "charge_before": 1, "captures": "electron", "zero_phonon_line_eV": 1.17, "relaxation_energy_eV": 0.11, "mean_phonon_energy_meV": 28, "huang_rhys_factor": 3.9, "classical_barrier_to_nonradiative_capture_eV": 2.61, "emission_peak_if_radiative_eV": 1.06, "emission_width_at_300_K_eV": 0.18}}}, "DD-RSH-CAM": {"method": {"name": "DD-RSH-CAM supercell at one k-point, with the atoms relaxed from where r²SCAN left them after a search in PBEsol, and corrected for its size, with r²SCAN's changes of energy in a larger supercell of 128 atoms at four k-points", "program": "Our DFT code, after the semilocal runs in VASP 6.6.1, with our own scripts for the search, the relaxations and the size correction", "known_error": "As it's run here, against 31 measured levels of 4d and 5d metals on a site (21 in Si or Ge), this method was 0.17 eV off on average, or 13% of the gap (32% at worst), and mostly too high, where guessing mid-gap is 25% off. Any that it didn't find in the gap (6) count as at its edge. That passed our mark. It gave no value for 2 more. The tests of the method as it's run here weren't blind: the calculation, and our rules for which values count, were refined after results on those cases had been seen, though nothing was fitted to them."}, "values": {"host_band_gap_eV": 1.71, "stable_charges": [1, 0], "transition_levels": [{"charges": "+1/0", "above_valence_band_eV": 0.32, "below_conduction_band_eV": 1.39}], "capture_of_a_carrier": {"check_of_the_relaxation_energy": {"method": "r²SCAN in VASP, on its own structures, corrected for each cell's size", "in_the_first_supercell_at_one_k_point_eV": 0.1, "in_128_atoms_with_four_k_points_eV": 0.1}, "charge_before": 1, "captures": "electron", "zero_phonon_line_eV": 1.39, "relaxation_energy_eV": 0.11, "mean_phonon_energy_meV": 28, "huang_rhys_factor": 4.0, "classical_barrier_to_nonradiative_capture_eV": 3.71, "emission_peak_if_radiative_eV": 1.28, "emission_width_at_300_K_eV": 0.19}}}}, "agreement": "The functionals r²SCAN, HSE06 and DD-RSH-CAM agree that this defect can turn positive (a donor level), but not on its charges: in r²SCAN it is stable at a charge of +2, +1 and 0; in HSE06 and DD-RSH-CAM at +1 and 0. A level counts here however deep it is, and needn't dope the crystal. The one level that can be compared is (+1/0): r²SCAN, HSE06 and DD-RSH-CAM put it 24%, 22% and 19% of the way up their gaps, and differ by 5% of the gap. These results aren't independent: the hybrids start from r²SCAN's structures and spins, or from each other's, and try no other charge, and r²SCAN takes HSE06's band edges.", "formation_energy_from_the_elements_in_mid_gap": {"about": "The guest comes from its element at 0 K, and any atom that it replaces returns to its own, so no compound limits their chemical potentials. The Fermi level is in the middle of HSE06's gap, and each method has its own lowest charge there. The elements have r²SCAN's structures and magnetic orders in each method, but for weak moments and moves worth under 0.05 eV, and any change that r²SCAN found in a larger supercell is added in each. Unless it's noted otherwise, the r²SCAN and rev-vdW-DF2 values are VASP's, shifted by our DFT code's difference from it on single points in r²SCAN. The HSE06 value comes from the same code and supercells as its levels, with no dispersion forces. The rev-vdW-DF2 value comes from single points in VASP on r²SCAN's structures and spins, at each charge within 0.5 eV of the lowest in r²SCAN. HSE06's and rev-vdW-DF2's formation energies haven't been checked against measurements. HSE06's value rests on elemental Nb, and a hybrid is poorly suited to a metal with partly filled d bands.", "r²SCAN": {"program": "VASP, shifted towards our DFT code", "charge": 0, "energy_eV": 2.02}, "HSE06": {"program": "our DFT code", "charge": 0, "energy_eV": 2.06, "by_charge_with_fermi_level_at_valence_band_top_eV": {"+1": 1.74, "0": 2.06}}, "rev-vdW-DF2": {"program": "VASP, shifted towards our DFT code", "charge": 0, "energy_eV": 2.47}, "agreement": {"on_the_sign": "they agree", "spread_eV": 0.45, "spread_as_percent_of_the_mean_size": 21}}, "explaining_quantities": {"about": "These are for the first supercell, and the charges that came out stable, except those whose energy is only an estimate. Each functional relaxes from the last one's structure, and stops once it's predicted to gain under 8 meV more (16 in r²SCAN, after its first step), so distances may be a few hundredths of an Å off its own minimum, or still the last one's. One k-point can split bonds that should be equal, by as much as 6% for a soft centre in a narrow gap, and so a splitting of that size doesn't show a real distortion. A guest's move off its site may be false too. Orbitals are Kohn–Sham ones at the supercell's one k-point, which misses the band edges, and count from that functional's own valence-band top with no correction for the cell's charge, so they aren't transition levels. The nearest atoms needn't all be bonded.", "host_band_edges_on_r²SCAN's_structure_with_the_mean_potentials_aligned": {"r²SCAN": {"valence_band_top_eV": 0.0, "conduction_band_bottom_eV": 1.06}, "HSE06": {"valence_band_top_eV": -0.17, "conduction_band_bottom_eV": 1.31}}, "host_static_permittivity_in_r²SCAN_principal_values": [13.1, 13.1, 13.1], "r²SCAN": {"moments_and_shares": "within VASP's atomic spheres", "nearest_atoms_of_the_replaced_atom_Å": {"As": [2.45, 2.45, 2.45, 2.45]}, "by_charge": {"+2": {"nearest_atoms_Å": {"As": [2.47, 2.5, 2.5, 2.5]}, "guest_off_its_site_Å": 0.1, "largest_move_of_a_host_atom_Å": 0.09, "the_cell's_moment_μB": 0, "highest_filled_orbital": {"eV": -0.35, "percent_on_the_guest": 4}, "lowest_empty_orbital": {"eV": 0.41, "percent_on_the_guest": 66}}, "+1": {"nearest_atoms_Å": {"As": [2.52, 2.53, 2.53, 2.53]}, "guest_off_its_site_Å": 0.06, "largest_move_of_a_host_atom_Å": 0.11, "the_cell's_moment_μB": 1, "moment_on_the_guest_μB": 0.73, "highest_filled_orbital": {"eV": 0.03, "percent_on_the_guest": 61}, "lowest_empty_orbital": {"eV": 0.43, "percent_on_the_guest": 68}}, "0": {"nearest_atoms_Å": {"As": [2.54, 2.54, 2.54, 2.55]}, "guest_off_its_site_Å": 0.03, "largest_move_of_a_host_atom_Å": 0.1, "the_cell's_moment_μB": 2, "moment_on_the_guest_μB": 1.31, "highest_filled_orbital": {"eV": 0.24, "percent_on_the_guest": 67}, "lowest_empty_orbital": {"eV": 1.44, "percent_on_the_guest": 23}}}}, "HSE06": {"moments_and_shares": "Hirshfeld's and Voronoi's, in our DFT code", "nearest_atoms_of_the_replaced_atom_Å": {"As": [2.45, 2.45, 2.45, 2.45]}, "by_charge": {"+1": {"nearest_atoms_Å": {"As": [2.5, 2.5, 2.5, 2.51]}, "guest_off_its_site_Å": 0.07, "largest_move_of_a_host_atom_Å": 0.08, "the_cell's_moment_μB": 1, "moment_on_the_guest_μB": 0.83, "highest_filled_orbital": {"eV": -0.18, "percent_on_the_guest": 36}, "lowest_empty_orbital": {"eV": 0.9, "percent_on_the_guest": 54}}, "0": {"nearest_atoms_Å": {"As": [2.52, 2.52, 2.53, 2.54]}, "guest_off_its_site_Å": 0.03, "largest_move_of_a_host_atom_Å": 0.08, "the_cell's_moment_μB": 2, "moment_on_the_guest_μB": 1.53, "highest_filled_orbital": {"eV": 0.06, "percent_on_the_guest": 49}, "lowest_empty_orbital": {"eV": 1.83, "percent_on_the_guest": 21}}}}, "DD-RSH-CAM": {"moments_and_shares": "Hirshfeld's and Voronoi's, in our DFT code", "nearest_atoms_of_the_replaced_atom_Å": {"As": [2.44, 2.44, 2.44, 2.44]}, "by_charge": {"+1": {"nearest_atoms_Å": {"As": [2.5, 2.5, 2.5, 2.5]}, "guest_off_its_site_Å": 0.07, "largest_move_of_a_host_atom_Å": 0.09, "the_cell's_moment_μB": 1, "moment_on_the_guest_μB": 0.84, "highest_filled_orbital": {"eV": -0.21, "percent_on_the_guest": 31}, "lowest_empty_orbital": {"eV": 0.96, "percent_on_the_guest": 52}}, "0": {"nearest_atoms_Å": {"As": [2.52, 2.52, 2.52, 2.54]}, "guest_off_its_site_Å": 0.03, "largest_move_of_a_host_atom_Å": 0.09, "the_cell's_moment_μB": 2, "moment_on_the_guest_μB": 1.55, "highest_filled_orbital": {"eV": -0.01, "percent_on_the_guest": 45}, "lowest_empty_orbital": {"eV": 1.92, "percent_on_the_guest": 24}}}}}, "structure": {"host": {"relaxed_in": "r²SCAN", "relaxed_by": "our DFT code", "cell": {"a": 11.34}, "sites": [["Ga", "4a", 0, 0, 0], ["Ga", "24g", 0.0002, 0.25, 0.25], ["Al", "4b", 0.5, 0.5, 0.5], ["As", "16e", 0.3751, 0.3751, 0.3751], ["As", "16e", 0.875, 0.875, 0.875]], "starting_structure": "an ordered model of a disordered alloy, made by putting other elements into a structure from the Materials Project or the Crystallography Open Database and relaxing it with the learned potential PET-OMat"}, "defect_in_r²SCAN": {"supercell_vectors_Å": [[0.0, 11.34, 0.0], [-11.34, 0.0, 0.0], [0.0, 0.0, 11.34]], "the_16_nearest_atoms_from_the_guest_by_charge_Å": {"+2": [["As", 1.43, 1.43, -1.42], ["As", -1.39, -1.39, -1.56], ["As", -1.38, 1.56, 1.39], ["As", 1.56, -1.38, 1.39], ["Ga", 0.04, -2.81, 2.81], ["Ga", -2.81, -2.81, -0.04], ["Ga", -2.81, 0.04, 2.81], ["Ga", -2.82, 2.95, -0.11], ["Ga", -2.82, 0.11, -2.95], ["Ga", 0.11, 2.95, 2.82], ["Ga", 0.11, -2.82, -2.95], ["Ga", 2.95, -2.82, -0.11], ["Ga", 2.95, 0.11, 2.82], ["Ga", 0.02, 2.92, -2.92], ["Ga", 2.92, 0.02, -2.92], ["Ga", 2.93, 2.92, -0.02]], "+1": [["As", 1.45, 1.44, -1.48], ["As", -1.43, 1.51, 1.44], ["As", 1.51, -1.43, 1.43], ["As", -1.41, -1.41, -1.55], ["Ga", -2.81, -2.81, -0.02], ["Ga", 0.03, -2.83, 2.83], ["Ga", -2.83, 0.03, 2.84], ["Ga", -2.82, 2.9, -0.08], ["Ga", 0.06, 2.91, 2.82], ["Ga", 2.91, 0.06, 2.82], ["Ga", 2.91, -2.82, -0.08], ["Ga", -2.82, 0.07, -2.93], ["Ga", 0.07, -2.83, -2.93], ["Ga", 2.89, 2.89, -0.02], ["Ga", 0.02, 2.9, -2.9], ["Ga", 2.9, 0.03, -2.9]], "0": [["As", -1.45, -1.45, -1.5], ["As", -1.45, 1.5, 1.45], ["As", 1.5, -1.45, 1.45], ["As", 1.47, 1.47, -1.47], ["Ga", 0.02, -2.84, 2.84], ["Ga", -2.84, -2.84, -0.02], ["Ga", -2.84, 0.02, 2.84], ["Ga", -2.83, 0.03, -2.88], ["Ga", 0.03, -2.83, -2.88], ["Ga", -2.83, 2.88, -0.03], ["Ga", 2.88, 0.03, 2.83], ["Ga", 0.03, 2.88, 2.83], ["Ga", 2.88, -2.83, -0.03], ["Ga", 0.03, 2.88, -2.87], ["Ga", 2.87, 0.03, -2.87], ["Ga", 2.87, 2.87, -0.02]]}}}, "notes": {"on all the methods": ["Charges from +2 to −2 were calculated, in a supercell of 64 atoms whose images lie 11.3 Å apart. There, at one mean-value k-point, away from Γ, VASP relaxed 33 defect structures with PBEsol, and then, with r²SCAN, the best at each charge that the defect held. A relaxation stops, often at its first step in the second functional, once it is predicted to gain under 4 meV more in the first or 8 meV in the second (16 after its first step), and that gain is counted. One that runs out of steps may have up to 50 meV left. The size correction (after Kumagai and Oba) uses a static permittivity of 13.1. Of the structures in PBEsol, 16 began from random distortions, at charges of +2, +1, 0 and −1. Where PBEsol left other forms near the best there, the lowest few were relaxed in r²SCAN too. That stage found no clearly lower state that is counted.", "Only the nearest neighbours are listed, so longer bonds may be left out.", "Every value leaves out spin–orbit coupling, which in r²SCAN narrows the host's gap by 0.10 eV (10%).", "The host was relaxed with its symmetry kept. On a coarser k-mesh that both codes took, VASP's gap with the supercell's PAW files differs from our DFT code's in HSE06 by −0.015 eV (−1.0%), and in DD-RSH-CAM by −0.066 eV (−3.8%). The conduction-band bottom is set by our DFT code's gap, so depths below it from VASP's cells would change by as much against VASP's own.", "DD-RSH-CAM's share of exact exchange comes from the electronic permittivity in r²SCAN, and wasn't made self-consistent. Fitted to the screening in the random-phase approximation on r²SCAN's bands, its inverse range is 1.20 Å⁻¹.", "The search can still miss a lower structure. In 91 settled defects of a random sample, twelve further random starting structures at each charge that they held lowered the least energy at some Fermi level by over 0.1 eV in 11, in r²SCAN's first supercell. The median of those falls was 0.4 eV (17% of the gap), and the largest 1.9 eV. Counting unstable charges too, 27 of 424 states fell by over 0.1 eV. This record's values include no such further random structures.", "To scale any error here, 0.1 eV is 6.7% of this crystal's gap in HSE06. The tests and other runs of ours that the methods' notes cite mostly used earlier builds of the programs."], "on r²SCAN": ["Aligned by the mean electrostatic potential, HSE06's valence-band top lies 0.17 eV below r²SCAN's, and its conduction-band bottom 0.25 eV above r²SCAN's, whose gap is 1.06 eV with the supercell's settings. Unless it is said below, a deep level stays put while those edges move, so its depth changes by that edge's shift.", "With r²SCAN, VASP also relaxed the states that are stable or nearly so in a larger supercell, of 128 atoms whose images lie 16.0 Å apart, and corrected them likewise. That changed their energies by +0.08 eV at +2, +0.03 eV at +1 and +0.01 eV at 0. In that cell they and the perfect crystal were last relaxed with four k-points in place of one, which by itself changed their energies by up to 0.03 eV. The results include those changes, while the structures and the relaxation that follows a capture are the first cell's. Any other charge takes the change of the nearest one that was repeated. Counting from the valence-band top, the first cell alone gave (+2/+1) at 0.06 eV; (+1/0) at 0.37 eV.", "No negative state was found to be stable in the gap (though the crossing (0/−1) lies only 0.39 eV inside the conduction band).", "At a charge of +2, it has 4 As at 2.47 to 2.50 Å, where Al had 4 As at 2.45 Å. At a charge of +1, with one unpaired electron and 79% of the atoms' spin on one Nb, it has 4 As at 2.52 Å, where Al had 4 As at 2.45 Å. At a charge of 0, with two unpaired electrons and 80% of the atoms' spin on one Nb, it has 4 As at 2.54 Å, where Al had 4 As at 2.45 Å.", "These energies put the crystal 2 meV per atom above its competing phases of other formulas, which is within the functional's error, so it is taken as level with them, which narrows the chemical potentials' range or fixes them.", "At a charge of +1 the defect can capture an electron from the conduction-band bottom, which frees 1.13 eV. The atoms then move, by 1.2 amu^½ Å in mass-weighted distance, and give 0.10 eV to phonons, so the emission peaks at 1.04 eV. They relax too little within the cell for the phonons' energy to be told from noise, but by a classical estimate the band is 0.17 eV wide at half its height at 300 K. As it came, that energy is 25 meV, for a Huang–Rhys factor of 3.8, which is only for information. The two states' parabolas cross 2.8 eV up, which is the classical barrier to capture without light. Any error in HSE06's gap passes into these energies. This isn't the light of a transition within Nb's own d or f shells, which wasn't calculated. With so little relaxation the barrier can't be told from noise either. In our tests of an earlier version of this method in GaN, emission peaks were 0.15 to 0.9 eV too low, or 4 to 26% of its gap.", "Where Nb has a partly filled d or f shell, its levels are less sure, since r²SCAN misplaces such a shell. That near the valence-band top, and at so high a charge, (+2/+1) may not lie in the gap at all, given the error of the correction for the cell's size.", "At a charge of −1, where it isn't stable, the last carriers may be the band's own, which only so small a cell holds near the defect. The level (+2/+1) lies inside r²SCAN's own valence band, and would leave the gap if it moved with that edge to HSE06's.", "The chemical potentials rest on energies at 0 K in r²SCAN, by our DFT code, of the elements, the host and any competing phases, each relaxed within its symmetry and searched for lower magnetic states in small cells. Those phases were picked from lists of known and predicted crystals by earlier calculations and learned potentials' estimates, so one may have been missed. Unmeasured cells that seem to be only the host with a little of the guest weren't counted.", "The formation energy depends only on the difference between the two chemical potentials, and other pairs may give the same."], "on HSE06": ["Our DFT code then relaxed the perfect cell and five of the defect's structures in HSE06, on the same lattice. The perfect cell's atoms hardly moved. The valence-band top and the gap of 1.48 eV are HSE06's by our DFT code for the crystal's own cell, whose atoms were relaxed likewise, but on a k-mesh and with its symmetry kept. That hardly changed the gap.", "At each structure's end our DFT code searched for a lower electronic state, with the net spin free. The atoms were held in that search, so it can miss a state that is lower only once they have moved. At a charge of −2 it found a state 0.12 eV lower, with a net moment of 2.0 μB, which isn't counted, since a carrier is in a band or a wide orbital there, which gains too much by exchange with itself in so small a cell.", "With r²SCAN, VASP also relaxed the states that are stable or nearly so in a larger supercell, of 128 atoms whose images lie 16.0 Å apart, and corrected them likewise. That changed their energies by +0.08 eV at +2, +0.03 eV at +1 and +0.01 eV at 0. In that cell they and the perfect crystal were last relaxed with four k-points in place of one, which by itself changed their energies by up to 0.03 eV. HSE06 wasn't run in that cell, and its energies at those charges are given the same changes. Any other charge takes the change of the nearest one that was repeated.", "As the Fermi level rises through the gap, the defect's charge goes from +1 to 0. (+1/0) lies 0.32 eV above the valence-band top and 1.17 eV below the conduction-band bottom. No negative state was found to be stable in the gap (though the crossing (0/−1) lies only 0.20 eV inside the conduction band).", "Counting from the valence-band top, the study from r²SCAN's energies, in the same gap, has (+2/+1) at 0.00 eV; (+1/0) at 0.35 eV.", "At a charge of +1, with one unpaired electron and 81% of the atoms' spin on one Nb, it has 4 As at 2.50 Å, where Al had 4 As at 2.45 Å. At a charge of 0, with two unpaired electrons and 77% of the atoms' spin on one Nb, it has 4 As at 2.53 Å, where Al had 4 As at 2.45 Å.", "The defect's own relaxation in HSE06 gained 0.01 eV at +2, 0.01 eV at +1, 0.00 eV at 0, 0.01 eV at −1 and 0.01 eV at −2.", "At a charge of +1 the defect can capture an electron from the conduction-band bottom, which frees 1.17 eV. The atoms then move, by 1.4 amu^½ Å in mass-weighted distance, and give 0.11 eV to phonons, so the emission peaks at 1.06 eV. Of that relaxation, 0.02 eV is the correction for the cell's size, mostly for the ions' polarisation beyond it. The motion and its forces are only those within the cell. By the forces that set off that motion, the phonons' mean energy is 28 meV, and so the Huang–Rhys factor is 3.9. That makes the band 0.13 eV wide at half its height in the cold, and 0.18 eV at 300 K. The two states' parabolas cross 2.6 eV up, which is the classical barrier to capture without light. Any error in HSE06's gap passes into these energies. Stiff modes rule the phonons' mean energy, so the Huang–Rhys factor is a lower bound. This isn't the light of a transition within Nb's own d or f shells, which wasn't calculated. This hybrid's light, as it's calculated here, wasn't checked against measurement.", "Where Nb has a partly filled d or f shell, its levels are less sure, since its starting structures and spins come from semilocal functionals, and a hybrid too can misplace such a shell."], "on DD-RSH-CAM": ["Our DFT code then relaxed the perfect cell and five of the defect's structures in DD-RSH-CAM, on the same lattice. The perfect cell's atoms moved by up to 0.01 Å, which gained 0.00 eV, and the defect's structures were given the same moves beforehand. The valence-band top and the gap of 1.71 eV are DD-RSH-CAM's by our DFT code for the crystal's own cell, whose atoms were relaxed likewise, but on a k-mesh and with its symmetry kept. That hardly changed the gap. DD-RSH-CAM's share of exact exchange falls from 100% at short range to 9% at long range, which is the inverse of the crystal's electronic permittivity, and is half way between at 0.4 Å.", "At each structure's end our DFT code searched for a lower electronic state, with the net spin free. The atoms were held in that search, so it can miss a state that is lower only once they have moved. At a charge of −2 it found a state 0.08 eV lower, with a net moment of 2.0 μB, which isn't counted, since a carrier is in a band or a wide orbital there, which gains too much by exchange with itself in so small a cell.", "With r²SCAN, VASP also relaxed the states that are stable or nearly so in a larger supercell, of 128 atoms whose images lie 16.0 Å apart, and corrected them likewise. That changed their energies by +0.08 eV at +2, +0.03 eV at +1 and +0.01 eV at 0. In that cell they and the perfect crystal were last relaxed with four k-points in place of one, which by itself changed their energies by up to 0.03 eV. DD-RSH-CAM wasn't run in that cell, and its energies at those charges are given the same changes. Any other charge takes the change of the nearest one that was repeated.", "As the Fermi level rises through the gap, the defect's charge goes from +1 to 0. (+1/0) lies 0.32 eV above the valence-band top and 1.39 eV below the conduction-band bottom. No negative state was found to be stable in the gap (though the crossing (0/−1) lies only 0.01 eV inside the conduction band).", "Counting from the valence-band top, the study from r²SCAN's energies, in HSE06's gap of 1.5 eV, has (+2/+1) at 0.00 eV; (+1/0) at 0.35 eV. That puts (+2/+1) 1.48 eV and (+1/0) 1.13 eV below HSE06's conduction-band bottom.", "At a charge of +1, with one unpaired electron and 81% of the atoms' spin on one Nb, it has 4 As at 2.50 Å, where Al had 4 As at 2.44 Å. At a charge of 0, with two unpaired electrons and 77% of the atoms' spin on one Nb, it has 4 As at 2.53 Å, where Al had 4 As at 2.44 Å.", "The defect's own relaxation in DD-RSH-CAM gained 0.01 eV at +2, 0.01 eV at +1, 0.00 eV at 0, 0.01 eV at −1 and 0.01 eV at −2.", "At a charge of +1 the defect can capture an electron from the conduction-band bottom, which frees 1.39 eV. The atoms then move, by 1.4 amu^½ Å in mass-weighted distance, and give 0.11 eV to phonons, so the emission peaks at 1.28 eV. Of that relaxation, 0.02 eV is the correction for the cell's size, mostly for the ions' polarisation beyond it. The motion and its forces are only those within the cell. By the forces that set off that motion, the phonons' mean energy is 28 meV, and so the Huang–Rhys factor is 4.0. That makes the band 0.13 eV wide at half its height in the cold, and 0.19 eV at 300 K. The two states' parabolas cross 3.7 eV up, which is the classical barrier to capture without light. Any error in DD-RSH-CAM's gap passes into these energies. Stiff modes rule the phonons' mean energy, so the Huang–Rhys factor is a lower bound. This isn't the light of a transition within Nb's own d or f shells, which wasn't calculated. This hybrid's light, as it's calculated here, wasn't checked against measurement.", "Where Nb has a partly filled d or f shell, its levels are less sure, since its starting structures and spins come from semilocal functionals, and a hybrid too can misplace such a shell."]}, "run_times": ["HSE06 single point, with a search for lower states, in our DFT code, 2 runs (64 atoms): 180 to 592 s each on 8 vCPUs (AMD EPYC, Intel Xeon).", "HSE06 relaxation, with a search for lower states, in our DFT code, 6 runs (64 atoms): 117 to 6,742 s each on 8 vCPUs (AMD EPYC, Intel Xeon).", "HSE06 band edges of the host in our DFT code, 2 runs (16 atoms): 17 to 40 s each on 16 vCPUs (AMD EPYC, Intel Xeon).", "HSE06 relaxation of the host's own cell in our DFT code (16 atoms): 37 s on 16 vCPUs (Intel Xeon).", "DD-RSH-CAM single point, with a search for lower states, in our DFT code, 2 runs (64 atoms): 259 to 359 s each on 8 vCPUs (AMD EPYC).", "DD-RSH-CAM relaxation, with a search for lower states, in our DFT code, 6 runs (64 atoms): 169 to 6,362 s each on 8 vCPUs (AMD EPYC, Intel Xeon).", "DD-RSH-CAM band edges of the host in our DFT code (16 atoms): 20 s on 16 vCPUs (AMD EPYC).", "DD-RSH-CAM relaxation of the host's own cell in our DFT code (16 atoms): 61 s on 8 vCPUs (AMD EPYC).", "DD-RSH-CAM band edges of the host in our DFT code (16 atoms): 48 s on 8 vCPUs (AMD EPYC).", "HSE06 single point of a reference in our DFT code, 2 runs (1 atoms): 11 to 20 s each on 8 vCPUs (AMD EPYC).", "r²SCAN single point, with a search for lower states, in our DFT code, 4 runs (64 atoms): 52 to 149 s each on 8 vCPUs (AMD EPYC, Intel Xeon).", "r²SCAN single point of a reference in our DFT code, 2 runs (1 atoms): 2 to 4 s each on 8 vCPUs (AMD EPYC).", "G₀W₀ of the host in our DFT code (16 atoms): 36 s on 16 vCPUs (Intel Xeon).", "G₀W₀ of a doped supercell in our DFT code (64 atoms): 125 s on 16 vCPUs (AMD EPYC)."]}